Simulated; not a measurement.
{"formula": "FrLiMnSe2", "space_group": "I-4m2", "property": "magnetic ordering temperature, exchange couplings and magnons", "method": {"name": "r²SCAN linear response, with a classical Monte Carlo", "program": "The DFT code and UppASD 6.0.2", "known_error": "On insulators it came within a fifth of the measured ordering temperature for 10 of 16 in our first test, but within a quarter for only 3 of 11 in a second, where it gave 0.5 to 5 times the measured one."}, "notes": ["The spins are turned slightly, with all the electrons free to relax, and the energy is mapped on E = −Σ J e·e over pairs of unit vectors, so a positive J favours parallel spins.", "The response is on a k-mesh of 90 points, with 112 empty bands and a smearing of 0.05 eV.", "The Curie–Weiss temperature is much rougher than an ordering temperature, and can have the wrong sign where couplings compete.", "A coupling's neighbours are the number of such pairs that an atom of its first site has, on average.", "With the same couplings, quantum spins S would have mean-field and Curie–Weiss temperatures (S + 1)/S times as large as these classical ones.", "For Cr, Mn, Fe and Ni, r²SCAN's couplings are about 1.1 to 1.7 times too strong (judging by Alaei et al., arXiv:2504.15764). Classical spins order too low, which partly hides that in the temperature.", "The values leave out spin–orbit coupling.", "The remaining notes are on the crystal's structure and ground state.", "Nearly all the compounds of Fr from which the hull is built are copies of like elements' compounds, so a missing competing phase is likelier than usual.", "Without a U, the gap in r²SCAN+rVV10 of a compound with moments on an open d shell can be several times too narrow.", "r²SCAN+rVV10 can choose the wrong magnetic order, or give one to a crystal that really has none."], "caution": "Some of these results are doubtful; see the notes after them.", "values": {"neel_temperature_K": 151, "mean_field_temperature_K": 360, "curie_weiss_temperature_K": -346, "model_keeps_the_order": true, "magnon_bandwidth_meV": 40, "fastest_magnon_speed_km_per_s": 18, "mean_spins_with_what_they_induce_μB": {"Mn": 4.86}, "chief_couplings": [{"pair": "Mn–Mn", "distance_Å": 4.29, "neighbours": 4, "spins": "opposed", "J_meV": -22.6}, {"pair": "Mn–Mn", "distance_Å": 6.07, "neighbours": 4, "spins": "parallel", "J_meV": 0.7}, {"pair": "Mn–Mn", "distance_Å": 7.94, "neighbours": 8, "spins": "half opposed", "J_meV": -0.14}]}, "structure": {"cell": {"a": 4.291, "c": 14.673}, "sites": [["Fr", "2a", 0, 0, 0], ["Li", "2c", 0, 0.5, 0.25], ["Mn", "2d", 0, 0.5, 0.75], ["Se", "4e", 0, 0, 0.344]], "relaxed_in": "r²SCAN+rVV10", "starting_structure": "a guess, made by putting other elements into another crystal's structure, with its cell estimated from like compounds, by learned potentials and a fit to DFT's volumes"}, "ground_state": {"method": "r²SCAN+rVV10", "program": "dft", "energy_above_hull_meV_per_atom": 0, "magnetic_order": "antiferromagnetic"}, "notes_on_the_results": {"notes": ["In this calculation it is an insulator.", "All of one atom's couplings add up to: Mn +93.1 meV. In such a sum each counts as positive where it favours this order. The model fades them out between 7 and 14 Å, and each sum is of the faded ones, though the chief couplings are given whole. In the model, parallel spins lie 91 meV per spin above this order, with the structure held.", "In the model this order is stable against every small turn, so no spiral, canting or other order lies lower.", "In one direction its order has next to no stiffness, since its layers or chains are hardly coupled or since couplings cancel, and a lone layer or chain of such spins never quite orders. So the Monte Carlo's figure is only an estimate: the temperature at which the order spreads across the finite sample that was simulated, or across one of its layers. Whether and where the real crystal orders would depend on its anisotropy and on quantum fluctuations, which are left out.", "The magnons are from linear spin-wave theory without anisotropy. The long waves' speed in the slowest direction couldn't be settled."]}, "run_times": {"this_property": ["r²SCAN single point (10 atoms, 75 k-points, spin-polarised, light settings): 33 s on 4 vCPUs (Intel Xeon).", "r²SCAN single point with exchange couplings (10 atoms, 90 k-points, spin-polarised): 3.7 min on 16 vCPUs (Intel Xeon).", "UppASD, classical Heisenberg Monte Carlo temperature scan with the model's ground state and spin waves (2 spins and 84 couplings per cell, supercells of some thousands of spins): 23 s on 16 vCPUs (Intel Xeon).", "Together these used 67 vCPU-minutes."]}}